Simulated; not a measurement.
{"formula": "CdSiP2", "space_group": "I-42d", "property": "point defect", "of": {"defect": "Cd on P's site"}, "method": {"name": "HSE06 supercell at one k-point, with the atoms relaxed from where r²SCAN left them after a search in PBEsol, and corrected for its size, with r²SCAN's changes of energy in a larger supercell of 96 atoms", "program": "VASP 6.6.1, with our DFT code for the band gap and the permittivities, and pydefect 0.10.1 for the correction", "known_error": "This sort of defect wasn't checked systematically, but donors' levels deeper than 0.1 eV were 0.3 eV from measured ones on average, and anion vacancies' 0.5 eV; those tests had no larger supercell and no relaxation in the hybrid."}, "notes": ["Charges from +3 to −3 were calculated, in a supercell of 48 atoms whose images lie 10.4 Å apart. There, at one mean-value k-point, away from Γ, VASP relaxed 38 defect structures with PBEsol, and then, with r²SCAN, the best at each charge that the defect held. A relaxation stops, often at its first step in the second functional, once it is predicted to gain under 4 meV more in the first or 8 meV in the second, and that gain is counted. One that runs out of steps may have up to 50 meV left. The size correction (after Kumagai and Oba) uses a static permittivity of 11.8 to 12.3 by axis.", "The remaining notes are on the crystal's structure and ground state.", "The gap in r²SCAN is typically 20 to 30% too narrow, by our tests."], "caution": "Some of these results are doubtful; see the notes after them.", "values": {"host_band_gap_eV": 2.01, "stable_charges": [3, 2, 1, 0, -1], "further_charges_may_be_stable": true, "transition_levels": [{"charges": "+3/+2", "above_valence_band_eV": 0.02, "below_conduction_band_eV": 1.99}, {"charges": "+2/+1", "above_valence_band_eV": 0.28, "below_conduction_band_eV": 1.73}, {"charges": "+1/0", "above_valence_band_eV": 1.35, "below_conduction_band_eV": 0.66}, {"charges": "0/-1", "above_valence_band_eV": 1.52, "below_conduction_band_eV": 0.49}], "capture_of_a_carrier": {"charge_before": 0, "captures": "hole", "zero_phonon_line_eV": 1.35, "relaxation_energy_eV": 0.25, "mean_phonon_energy_meV": 27, "huang_rhys_factor": 9.1, "classical_barrier_to_nonradiative_capture_eV": 1.23, "emission_peak_if_radiative_eV": 1.1, "emission_width_at_300_K_eV": 0.28}}, "structure": {"cell": {"a": 5.694, "c": 10.482}, "sites": [["Cd", "4a", 0, 0, 0], ["Si", "4b", 0, 0, 0.5], ["P", "8d", 0.2962, 0.25, 0.125]], "relaxed_in": "r²SCAN", "starting_structure": "a calculated one from the Open Quantum Materials Database"}, "ground_state": {"method": "r²SCAN", "program": "our DFT code", "energy_above_hull_meV_per_atom": 0, "magnetic_order": "none"}, "notes_on_the_results": {"notes": ["VASP then relaxed the perfect cell and eight of the defect's structures in HSE06, on the same lattice. The perfect cell's atoms moved by up to 0.01 Å, which gained 0.00 eV, and the defect's structures were given the same moves beforehand. The valence-band top is the perfect cell's highest level, moved by r²SCAN's step from its k-point to the true top, and the gap of 2.0 eV is HSE06's by our DFT code.", "With r²SCAN, VASP also relaxed the states that are stable or nearly so in a larger supercell, of 96 atoms whose images lie 13.2 Å apart, and corrected them likewise. That changed their energies by +0.07 eV at +3, +0.12 eV at +2, +0.14 eV at +1, +0.09 eV at 0 and −0.05 eV at −1. HSE06 wasn't run in that cell, and its energies at those charges are given the same changes.", "As the Fermi level rises through the gap, the defect's charge goes from +3 to +2, then +1, then 0, then −1. (+3/+2) lies 0.02 eV above the valence-band top and 1.99 eV below the conduction-band bottom. (+2/+1) lies 0.28 eV above the valence-band top and 1.73 eV below the conduction-band bottom. (+1/0) lies 1.35 eV above the valence-band top and 0.66 eV below the conduction-band bottom. (0/−1) lies 1.52 eV above the valence-band top and 0.49 eV below the conduction-band bottom.", "Counting from the valence-band top, the study from r²SCAN's energies, in the same gap, has (+3/+2) at 0.07 eV; (+2/+1) at 0.34 eV; (+1/0) at 1.23 eV; (0/−1) unsettled at 1.59 eV. That study's energy at a charge of 0 isn't plain r²SCAN's, whose self-interaction tends to spread a carrier. The trapped electron's energy is taken from its orbital, as calculated in the same structure without that carrier. Not all of that study's levels are settled.", "At a charge of −1, it has 2 Si at 2.42 Å and 2 Cd at 2.70 to 2.74 Å, where P had 2 Si at 2.26 Å and 2 Cd at 2.57 Å. At a charge of 0, with one unpaired electron and 49% of the atoms' spin on two Cd and one P, it has 2 Si at 2.45 Å and 2 Cd at 2.78 to 3.01 Å, where P had 2 Si at 2.26 Å and 2 Cd at 2.57 Å. At a charge of +1, it has 2 Si at 2.46 Å and 2 Cd at 3.06 to 3.13 Å, where P had 2 Si at 2.26 Å and 2 Cd at 2.57 Å. At a charge of +2, with one unpaired electron and 67% of the atoms' spin on two Si, one Cd and three P, it has 2 Si at 2.55 Å and 2 Cd at 3.09 Å, where P had 2 Si at 2.26 Å and 2 Cd at 2.57 Å. At a charge of +3, it has 2 Si at 2.68 to 2.71 Å and 2 Cd at 3.04 to 3.09 Å, where P had 2 Si at 2.26 Å and 2 Cd at 2.57 Å.", "The defect's own relaxation in HSE06 gained 0.03 eV at +3, 0.02 eV at +2, 0.02 eV at +1, 0.02 eV at 0, 0.02 eV at −1, 0.02 eV at −2 and 0.01 eV at −3. With self-interaction taken out, the study in r²SCAN traps an electron 0.78 eV from the conduction-band bottom, at a charge of 0. Methods can differ by half an eV or more on such a carrier, even on one structure.", "At a charge of 0 the defect can capture a hole from the valence-band top, which frees 1.35 eV. The atoms then move, by 3.1 amu^½ Å in mass-weighted distance, and give 0.25 eV to phonons, so the emission peaks at 1.10 eV. Of that relaxation, 0.04 eV is the correction for the cell's size, mostly for the ions' polarisation beyond it. The motion and its forces are only those within the cell. By the forces that set off that motion, the phonons' mean energy is 27 meV, and so the Huang–Rhys factor is 9.1. That makes the band 0.19 eV wide at half its height in the cold, and 0.28 eV at 300 K. The two states' parabolas cross 1.2 eV up, which is the classical barrier to capture without light. Any error in HSE06's gap passes into these energies. Stiff modes rule the phonons' mean energy, so the Huang–Rhys factor is a lower bound. In our one test, HSE06 put the emission of C in GaN 0.6 eV too low.", "That near the valence-band top, and at so high a charge, (+3/+2) and (+2/+1) may not lie in the gap at all, given the error of the correction for the cell's size.", "No charge more positive than +3 was calculated, though it may reach one, so a level may be missing. Only the nearest neighbours are listed, so longer bonds may be left out.", "The charge 0 is stable by only 0.08 eV, which is within this method's error, so it may not be stable at all."]}, "run_times": {"this_property": ["Our DFT code, r²SCAN single point (8 atoms, 75 k-points): 7 s on 4 vCPUs (AMD EPYC).", "Our DFT code, HSE06 single point with band energies (8 atoms, 75 k-points, bands at 3 k-points): 36 s on 16 vCPUs (AMD EPYC).", "Our DFT code, r²SCAN single point with band energies (8 atoms, 5×5×5 k-mesh, bands at 4 k-points): 8 s on 4 vCPUs (AMD EPYC).", "Our DFT code, r²SCAN DFPT Γ-point phonons, permittivity and Born charges with their ground state (8 atoms, 5×5×5 k-mesh, further k-points of its own for the field's response): 20 s on 16 vCPUs (AMD EPYC).", "pydefect, finite-size charge corrections, 58 runs: 2 to 3 s each on 4 vCPUs, summing to 2.1 min.", "Its runs, timed or not, include those on the perfect crystal, and the semilocal search for the defect's structures."]}}